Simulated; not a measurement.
{"formula": "SrLa2Co3O9", "space_group": "P-1", "property": "relaxed structure and formation energy", "method": {"name": "r²SCAN+U (U = 2.3 eV on Co)", "program": "dft", "known_error": "On oxides and halides with a U in our tests, it missed measured formation enthalpies by 0.03 eV per atom and volumes by 1% on average. Its competing phases and elements may have used any of our builds. Put on one zero, their energies agreed within 0.13 meV per atom in nine of ten, but about one magnetic run in fifty ended in another state."}, "notes": ["DFT took every step of the relaxation. No distortion of lower symmetry was looked for, except any that an order of spins or orbitals brings, so the crystal may be unstable against one.", "The hull is built from a list of measured and predicted phases of these elements, in the same method. Most of those were relaxed by a learned potential and then loosely by DFT, which in a few left the potential's cell as it was.", "The energies of the metals with a U, and of O₂, F₂ and Cl₂, each have a shift that is fitted to measured formation enthalpies.", "A label such as La1 counts that element's sites, in the structure's order.", "The formation energy is relative to fcc Sr (ferromagnetic in r²SCAN, unlike the real metal; the moments lower that metal by about 8 meV per Sr atom), double hcp La, Co's fitted energy and O₂'s fitted energy.", "In our tests on oxides, the gap in r²SCAN with a U missed measured ones by 0.5 eV on average, and was about as often too wide as too narrow.", "r²SCAN+U can choose the wrong magnetic order, or give one to a crystal that really has none.", "With a U, an order of the d orbitals can distort a crystal far more than it really does."], "caution": "Some of these results are doubtful; see the notes after them.", "structure": {"cell": {"a": 5.428, "b": 5.458, "c": 13.2, "alpha": 89.03, "beta": 88.75, "gamma": 60.77}, "sites": [["Sr", "2i", 0.0022, 0.0016, 0.2469], ["La", "2i", 0.3323, 0.3342, 0.5863], ["La", "2i", 0.3341, 0.3343, 0.0835], ["Co", "1a", 0, 0, 0], ["Co", "1b", 0, 0, 0.5], ["Co", "2i", 0.3341, 0.3334, 0.3337], ["Co", "2i", 0.3351, 0.3307, 0.8339], ["O", "2i", 0.0133, 0.4593, 0.2548], ["O", "2i", 0.1219, 0.2143, 0.9154], ["O", "2i", 0.1318, 0.6471, 0.4192], ["O", "2i", 0.2098, 0.1204, 0.4198], ["O", "2i", 0.219, 0.6624, 0.9229], ["O", "2i", 0.3298, 0.8921, 0.0806], ["O", "2i", 0.3494, 0.7791, 0.582], ["O", "2i", 0.4685, 0.5408, 0.2515], ["O", "2i", 0.4681, 0.9847, 0.7455]], "relaxed_in": "r²SCAN+U (U = 2.3 eV on Co)", "before_relaxation": {"source": "a calculated one from the Materials Project", "space_group": "C2/m", "cell": {"a": 9.396, "b": 5.499, "c": 13.364, "beta": 91.14}, "sites": [["Sr", "4i", 0.0002, 0, 0.2524], ["La", "4i", 0.3334, 0, 0.419], ["La", "4i", 0.3333, 0, 0.9145], ["Co", "2a", 0, 0, 0], ["Co", "2c", 0, 0, 0.5], ["Co", "4i", 0.3326, 0, 0.1661], ["Co", "4i", 0.3336, 0, 0.6666], ["O", "4i", 0.1702, 0, 0.582], ["O", "4i", 0.1717, 0, 0.0819], ["O", "4i", 0.4985, 0, 0.7526], ["O", "8j", 0.0837, 0.2519, 0.4219], ["O", "8j", 0.0853, 0.2581, 0.9209], ["O", "8j", 0.2479, 0.2555, 0.7542]]}}, "values": {"formation_energy_eV_per_atom": -2.341, "energy_above_hull_meV_per_atom": 10, "band_gap_eV": 0.55, "gap_is_direct": false, "least_direct_gap_eV": 0.58, "density_g_per_cm3": 6.68, "volume_Å3_per_atom": 11.37, "magnetic_order": "ferromagnetic", "kind_of_order_is_decided_in_this_method": false, "net_moment_μB_per_formula_unit": 7.0, "dimensions_of_bonding": 3, "is_polar": false, "nearest_neighbours_Å": {"Co–O": 1.86, "La–O": 2.43, "Sr–O": 2.52}, "neighbours": {"Sr": "12 O at 2.52 to 2.95 Å [SrO₁₂ cuboctahedron]", "La1 and La2": "12 O at 2.43 to 3.03 Å [LaO₁₂ cuboctahedron]", "Co1": "6 O at 1.93 Å [CoO₆ octahedron]", "Co2 and Co4": "6 O at 1.87 to 2.05 Å [CoO₆ octahedron, angles 86 to 94°]", "Co3": "6 O at 1.86 to 1.95 Å [CoO₆ octahedron]", "O1, O8 and O9": "2 Co at 1.86 to 2.05 Å (167 to 169° apart), 2 Sr (1 at 2.52 to 2.55 and 1 at 2.92 to 2.95 Å) and 2 La at 2.65 to 2.77 Å", "O2, O3, O4 and O7": "2 Co at 1.87 to 2.01 Å (164 to 165° apart), 3 La at 2.47 to 3.01 Å and 1 Sr at 2.71 to 2.83 Å", "O5 and O6": "2 Co at 1.93 to 2.00 Å (162 to 163° apart), 3 La (2 at 2.43 to 2.70 and 1 at 3.00 to 3.03 Å) and 1 Sr at 2.68 to 2.77 Å"}, "shortest_distances_of_other_pairs_Å": {"Sr–Co": 3.26, "La–Co": 3.27, "Sr–La": 3.75, "La–La": 3.77, "Co–Co": 3.78}, "lowest_mixture_of_other_formulas": [{"formula": "SrCo2O4", "space_group": "Pmmn", "share_of_atoms": 0.467, "formation_energy_eV_per_atom": -1.83, "structure_is_by_analogy": true}, {"formula": "LaCoO3", "space_group": "R-3c", "share_of_atoms": 0.333, "formation_energy_eV_per_atom": -2.546, "structure_is_from": "the Materials Project"}, {"formula": "La2O2(O2)", "space_group": "C2/m", "share_of_atoms": 0.2, "formation_energy_eV_per_atom": -3.24, "structure_is_by_analogy": true}], "energy_above_that_mixture_meV_per_atom": 10}, "notes_on_the_results": {"notes": ["Opposed spins lay about as low or lower in the rougher runs, and that order may not have been relaxed in the structure by which parallel spins then gained, so the kind of order isn't decided.", "The crystal's relaxation began in space group C2/m with 30 atoms in the primitive cell, and didn't keep that symmetry.", "Through its 12 O, Sr shares faces with 6 La and 8 Co, and corners with 6 Sr and 6 La. Through its 12 O, each La shares faces with 3 Sr, 3 La and 8 Co, and corners with 3 Sr and 9 La. Through their 6 O, Co1 and Co2 each share faces with 2 Sr and 6 La, and corners with 6 Co (Co–O–Co 162 to 165°). Through their 6 O, Co3 and Co4 each share faces with 3 Sr and 5 La, and corners with 6 Co (Co–O–Co 162 to 169°).", "Started from a learned potential's guess instead, DFT relaxes the crystal into another form, which isn't clearly lower.", "Another structure of this formula, one from the Materials Project in space group P-3c1, lies 2 meV per atom above the crystal, which counts as a tie, and has nearly the same volume.", "Occupations of the d shells' natural orbitals, out of 1 for each spin, with U = 2.3 eV on Co: Co2, majority 1.00 × 3, 0.97, 0.95 and minority 0.99, 0.38, 0.23, 0.20, 0.19; Co1, majority 1.00 × 2, 0.99, 0.38, 0.36 and minority 0.99, 0.98 × 2, 0.27, 0.25; Co3, majority 1.00 × 3, 0.65, 0.63 and minority 0.99 × 2, 0.40, 0.25, 0.19; Co4, majority 1.00 × 3, 0.97, 0.96 and minority 0.99, 0.38, 0.23, 0.20, 0.19.", "The electrons with a U may settle in several states, and this is the lowest that a search found in this cell. The orbitals with a U have less symmetry than the starting structure, and the atoms were free to follow.", "The band gap is indirect, from the zone-boundary point k = (0.5, 0.5, 0.5) to the zone-boundary point k = (0.5, 0.5, 0). At their nearest, the two edges' k-points lie 0.24 Å⁻¹ apart. Both edges of the gap belong to the majority spin. The least direct gap within one spin lies at the zone-boundary point k = (0.5, 0.5, 0.5). Here k is in the reciprocal axes of the conventional cell."]}, "run_times": {"relaxation_and_ground_state": ["The learned potential PET-OMat, first guess at the structure, which DFT may not use (30 atoms): 9 s on 4 vCPUs (Intel Xeon).", "r²SCAN+U single point, 215 runs: from 7 s (30 atoms, 40 k-points, light settings) to 16 min (30 atoms, 270 k-points, spin-polarised) on 16 vCPUs, summing to 4.2 h.", "r²SCAN+U single point (30 atoms, 42 k-points, light settings): 46 s on 4 vCPUs (Intel Xeon).", "r²SCAN+U search for the lowest filling of the orbitals, 7 runs (30 atoms, 9 k-points, spin-polarised, light settings): 6.4 to 33 min each on 4 vCPUs, summing to 2.5 h.", "r²SCAN+U search for the lowest filling of the orbitals (60 atoms, 9 k-points, spin-polarised, light settings): 1.7 min on 16 vCPUs (AMD EPYC).", "r²SCAN+U single point, 4 runs (30 atoms, spin-polarised): from 62 s (32 k-points) to 2.0 min (50 k-points, light settings) on 16 vCPUs (AMD EPYC), summing to 6.2 min.", "r²SCAN+U single point (30 atoms, 243 k-points, spin-polarised): 9.8 min on 32 vCPUs (AMD EPYC).", "r²SCAN+U relaxation, 46 runs: from 21 s (30 atoms, 120 k-points, 3 steps) to 29 min (30 atoms, 120 k-points, spin-polarised, 19 steps) on 16 vCPUs, summing to 4.3 h.", "r²SCAN+U single point, with its SCF unconverged (30 atoms, 243 k-points, spin-polarised): 17 min on 16 vCPUs (AMD EPYC).", "r²SCAN+U relaxation, with its SCF unconverged (30 atoms, 243 k-points, spin-polarised): 16 min on 16 vCPUs (AMD EPYC).", "r²SCAN+U relaxation (30 atoms, 243 k-points, spin-polarised, 13 steps): 1.9 h on 32 vCPUs (AMD EPYC).", "r²SCAN+U single point with band energies, 3 runs (30 atoms, 140 k-points, spin-polarised): from 50 s (bands at 69 k-points) to 1.9 min (bands at 209 k-points) on 16 vCPUs (AMD EPYC), summing to 3.6 min.", "Together these used 225 vCPU-hours."]}}